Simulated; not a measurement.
{"formula": "Cr2P2O7", "space_group": "C2/c", "property": "magnetic ordering temperature, exchange couplings and magnons", "method": {"name": "r²SCAN+U (U = 1 eV on Cr) fit to collinear orders' energies, with a classical Monte Carlo", "program": "The DFT code and UppASD 6.0.2", "known_error": "On oxides and fluorides with a U it was mostly too low, and came within a quarter of the measured ordering temperature for 7 of 9 in our first test but only 1 of 11 in a second, where it gave 0.1 to 2 times the measured one, and it was far too high for a ferromagnetic iodide."}, "notes": ["The couplings are from the energies of collinear orders, with the relaxed crystal held. 22 runs were made, in cells of up to 132 atoms. The k-meshes have 8 to 15 points.", "The Curie–Weiss temperature is much rougher than an ordering temperature, and can have the wrong sign where couplings compete.", "A coupling's neighbours are the number of such pairs that an atom of its first site has, on average.", "With the same couplings, quantum spins S would have mean-field and Curie–Weiss temperatures (S + 1)/S times as large as these classical ones.", "With a U the couplings and magnons may still be too strong. Classical spins order too low, which can hide that in the temperature.", "An element's sites are numbered as they come in the structure.", "The remaining notes are on the crystal's structure and ground state.", "In our tests on oxides, the gap in r²SCAN with a U missed measured ones by 0.5 eV on average, and was about as often too wide as too narrow.", "r²SCAN+U can choose the wrong magnetic order, or give one to a crystal that really has none."], "caution": "Some of these results are doubtful; see the notes after them.", "values": {"neel_temperature_K": null, "mean_field_temperature_K": null, "curie_weiss_temperature_K": -31, "model_keeps_the_order": true, "magnon_bandwidth_meV": null, "mean_spins_with_what_they_induce_μB": {"Cr1": 4.0, "Cr2": 4.0, "Cr3": 4.0}, "chief_couplings": [{"pair": "Cr2–Cr3", "distance_Å": 3.14, "neighbours": 1, "spins": "opposed", "J_meV": -8.3}, {"pair": "Cr1–Cr1", "distance_Å": 3.19, "neighbours": 1, "spins": "opposed", "J_meV": -5.1}, {"pair": "Cr1–Cr2", "distance_Å": 3.4, "neighbours": 1, "spins": "opposed", "J_meV": -1.1}]}, "structure": {"cell": {"a": 20.248, "b": 8.368, "c": 9.34, "beta": 96.26}, "sites": [["Cr", "8f", 0.0105, 0.1873, 0.0232], ["Cr", "8f", 0.1638, 0.3149, 0.1597], ["Cr", "8f", 0.179, 0.3124, 0.6902], ["P", "8f", 0.0625, 0.4813, 0.8526], ["P", "8f", 0.1064, 0.0133, 0.3238], ["P", "8f", 0.2327, 0.0172, 0.5314], ["O", "4e", 0, 0.5869, 0.25], ["O", "8f", 0.0445, 0.0017, 0.406], ["O", "8f", 0.0474, 0.3573, 0.4097], ["O", "8f", 0.0755, 0.3522, 0.9664], ["O", "8f", 0.0987, 0.1468, 0.2135], ["O", "8f", 0.1236, 0.1447, 0.764], ["O", "8f", 0.1204, 0.4913, 0.7582], ["O", "8f", 0.1638, 0.0697, 0.445], ["O", "8f", 0.2163, 0.4964, 0.5789], ["O", "8f", 0.2267, 0.1408, 0.1068], ["O", "8f", 0.248, 0.1563, 0.6337]], "relaxed_in": "r²SCAN+U (U = 1 eV on Cr)", "starting_structure": "a measured one from the Crystallography Open Database"}, "ground_state": {"method": "r²SCAN+U", "program": "dft", "energy_above_hull_meV_per_atom": 39, "magnetic_order": "antiferromagnetic"}, "notes_on_the_results": {"notes": ["They are fitted to E = −Σ J e·e over pairs of unit vectors, so a positive J favours parallel spins. There are 7 couplings, out to 4.4 Å, which take in those of longer bonds. Of the couplings, 4 are too small to tell from none, and taken as none. The fit misses the energies by 0.33 meV per spin, where those energies span 8.3 meV per spin. So large a misfit could hide weak couplings that matter, so the results are rough.", "All of one atom's couplings add up to: Cr1 +6.14, Cr2 +9.39, Cr3 +8.32 meV. In such a sum each counts as positive where it favours this order. In the model, parallel spins lie 7.9 meV per spin above this order, with the structure held.", "In the model this order is stable against every small turn, so no spiral, canting or other order lies lower.", "In a classical Monte Carlo (UppASD) it is disordered even at a twenty-fifth of the 33 K of mean field, so no ordering temperature or magnons are given. Its couplings of over a twentieth of the strongest join the spins only into small groups."]}, "run_times": {"this_property": ["r²SCAN+U single point, 22 runs (spin-polarised): from 16 s (66 atoms, 15 k-points) to 1.7 min (132 atoms, 8 k-points) on 16 vCPUs (AMD EPYC), summing to 16 min.", "UppASD, classical Heisenberg Monte Carlo temperature scan with the model's ground state and spin waves (12 spins and 10 couplings per cell, supercells of some thousands of spins): 7 s on 16 vCPUs (AMD EPYC).", "Together these used 4.2 vCPU-hours."]}}